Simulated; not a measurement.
{"series": "added Br (3/2 for each (1×1) cell), on bare fcc (100) faces of the class: metal", "what_changes": "the material, and with it the slab's cell and thickness", "about": "These values are gathered from the members' own records, and the series may have further members that aren't given here. A pair of members is compared in the methods that have both. The methods disagree on it if two put it in opposite orders, each by more than any stated margin, and it's otherwise too close to tell if one is within that margin. Signs are counted likewise. A percentage is null where the mean size is within the margin. Agreement between methods doesn't show that they're right.", "quantities": [{"quantity": "the mean energy of 1/2 Br₂(g) → Br(surface), in eV", "methods_and_checks": ["r²SCAN+rVV10, on the lowest structures that a search on learned potentials and DFT's relaxations found. A mean or a change counts from the starting surface. RPBE and rev-vdW-DF2 are single points on the r²SCAN+rVV10 structures and lattice, and of those only rev-vdW-DF2 has dispersion. The cell keeps the untreated lattice, so a modified layer can be strained. Energies have no zero-point, thermal or spin–orbit terms, and none is a barrier. Against measurements, r²SCAN+rVV10 overbound atoms on metals by a mean 12% of their bonds (28% for halogens), where RPBE erred by 5%, and its shifts of levels were off by 38%. Both missed our marks."], "members": [{"member": "bare Ag(100), at 18.1 per nm²", "note": "Back bonds broken in the cell: 80. Added atoms that lie beneath a neighbour: 16. Atoms other than H, N, O, S and halogens that lie over 1.2 Å from the starting places that they best match: 16 Ag (up to 5.0 Å; 16 lifted by over 1.5 Å, and at most 4.9). With so many moved, another matching of the atoms could give far fewer broken and new bonds. The added atoms have parted a group of 8 of its own atoms from the rest, so which atom came from where is unsure.", "r²SCAN+rVV10": -1.42, "RPBE": -0.84, "rev-vdW-DF2": -1.16}, {"member": "bare Al(100), at 18.9 per nm²", "note": "Back bonds broken in the cell: 50. Added atoms that lie beneath a neighbour: 11. Atoms other than H, N, O, S and halogens that lie over 1.2 Å from the starting places that they best match: 9 Al (up to 7.5 Å; 6 lifted by over 1.5 Å, and at most 7.4). With so many moved, another matching of the atoms could give far fewer broken and new bonds. New bonds among the surface's own atoms: 4 Al–Al. Its own record lists a doubt.", "r²SCAN+rVV10": -1.92, "RPBE": -1.45, "rev-vdW-DF2": -1.77}, {"member": "bare Au(100), at 17.8 per nm²", "note": "Back bonds broken in the cell: 47. Added atoms that lie beneath a neighbour: 9. Atoms other than H, N, O, S and halogens that lie over 1.2 Å from the starting places that they best match: 7 Au (up to 6.8 Å; 7 lifted by over 1.5 Å, and at most 6.4). New bonds among the surface's own atoms: 1 Au–Au.", "r²SCAN+rVV10": -0.75, "RPBE": -0.31, "rev-vdW-DF2": -0.63}], "agreement": {"margin": 0.03, "all methods": {"on_each_member's_sign": {"agree": 3, "disagree": 0}, "on_each_pair's_order": {"agree": 3, "disagree": 0}}, "RPBE against r²SCAN+rVV10": {"on_each_member's_sign": {"agree": 3, "disagree": 0}, "on_each_pair's_order": {"agree": 3, "disagree": 0}, "mean_difference": 0.497, "mean_absolute_difference_as_percent_of_the_mean_size": 36.4, "mean_absolute_difference_in_changes_between_members_as_percent_of_their_mean_size": 12.0}, "rev-vdW-DF2 against r²SCAN+rVV10": {"on_each_member's_sign": {"agree": 3, "disagree": 0}, "on_each_pair's_order": {"agree": 3, "disagree": 0}, "mean_difference": 0.177, "mean_absolute_difference_as_percent_of_the_mean_size": 13.0, "mean_absolute_difference_in_changes_between_members_as_percent_of_their_mean_size": 12.0}}}, {"quantity": "the change of the work function, in eV", "methods_and_checks": ["r²SCAN+rVV10, on the lowest structures that a search on learned potentials and DFT's relaxations found. A mean or a change counts from the starting surface. RPBE and rev-vdW-DF2 are single points on the r²SCAN+rVV10 structures and lattice, and of those only rev-vdW-DF2 has dispersion. The cell keeps the untreated lattice, so a modified layer can be strained. Energies have no zero-point, thermal or spin–orbit terms, and none is a barrier. Against measurements, r²SCAN+rVV10 overbound atoms on metals by a mean 12% of their bonds (28% for halogens), where RPBE erred by 5%, and its shifts of levels were off by 38%. Both missed our marks. A rebuilt layer's shift of levels depends on the structure that its search ended in, which all the methods share. In 76 such layers a second search moved it by a mean 22% (0.24 eV) in r²SCAN+rVV10, and by up to 2 eV, with a change of sign. It moved 78 plain overlayers' shifts by a mean 4%, and seven of those by 0.05 to 0.5 eV."], "members": [{"member": "bare Ag(100), at 18.1 per nm²", "r²SCAN+rVV10": 1.92, "RPBE": 1.76, "rev-vdW-DF2": 1.56}, {"member": "bare Al(100), at 18.9 per nm²", "note": "Its own record lists a doubt.", "RPBE": 1.27, "rev-vdW-DF2": 1.28}, {"member": "bare Au(100), at 17.8 per nm²", "r²SCAN+rVV10": 0.96, "RPBE": 0.93, "rev-vdW-DF2": 0.74}]}]}